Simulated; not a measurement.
{"fragment": "CHOH", "formula": "CH2O", "covered_by": "tmm*, 3 in the cell, or 2.9 a nm²", "abbreviations": {"tmm": "trimethylenemethane, C4H6"}, "face": "Ru(0001)", "about": "Part of a network of reactions for the thermal atomic layer deposition of Ru on itself. The slab was cut from the crystal at rev-vdW-DF2's lattice (a = 2.711, c = 4.276 Å), and is 6.4 Å thick, with its lowest 50% of atoms held. In rev-vdW-DF2's tests of this slab with Cl, CO and an adatom, a finer k-mesh than the energies' moved an energy of adsorption by up to 0.01 eV (0.5%), a wider cell (where the site was the same) by 0.01 eV (0.6%), and more held layers by 0.07 eV (3.3%), where the percentages are of those energies' mean size.", "method": "Plane-wave PAW DFT in our DFT code. rev-vdW-DF2 made the structures and vibrations, from starts that learned potentials proposed, and r²SCAN+rVV10, optB88-vdW and RPBE are single points on those structures. optB88-vdW is close kin to rev-vdW-DF2, so their agreement shows little. RPBE has no dispersion, so it binds large fragments too weakly, to the slab and to each other. A star marks what is adsorbed. Energies are electronic, with no zero-point energy unless they say so. PET-MAD ran with D3 dispersion. The slab is Ru64, with its lowest 32 atoms held, in a cell of 1.02 nm² by 22.5 Å, with a dipole correction. Its k-mesh is 2×2 shifted for structures and 3×3 shifted for energies, which are extrapolated from a Gaussian smearing of 0.2 eV. Each energy had a search for lower electronic states. rev-vdW-DF2's also tested for a magnet, and the other methods have spin only where it found one. In a bond or a structure the slab's atoms are marked (s) and the layer's (l), and z is from the slab's highest atom under the layer alone. Atoms count as bonded within 1.22 times the sum of their covalent radii plus 0.1 Å, and hollows of different stacking aren't told apart. Wavenumbers are with the slab held still, so by the reduced mass the stretch of a bond to one of its atoms is too low, by up to about half where that atom is much the lighter. The layer is held still too, so the stretch of a heavy atom's bond to one of its light atoms can be several times too low. The layer's copies are spectators, and whatever the equation names is added to them. Every structure has that same count, which stay whole on the slab but are arranged anew, and its energy is taken against the layer alone, as its own search arranged it, which needn't be the lowest way. What is added can squeeze the spectators into the rest of a small cell, which can cost more than on a wide face at this coverage. Only a metal atom that is added, bare or in a complex, may bond to spectators, and not if one of its ligands is their like. Any other bond to one counts as another species, and so as another step. Whether such a layer would form, or last at a process's temperature, isn't tested here.", "the_layer_alone_in_rev-vdW-DF2": {"copies_by_their_bonds": {"C to 1 Ru (×3)": 2, "C to 1 Ru (×4)": 1}}, "known_errors": ["Against 9 binding energies of H, O and small molecules on Ru, Rh and Ir, derived from measurements, the mean absolute error was 0.33 eV (29% of the mean size) in rev-vdW-DF2, 0.49 (43%) in r²SCAN+rVV10, 0.33 (29%) in optB88-vdW and 0.29 (25%) in RPBE. In rev-vdW-DF2, all of them were too strong. RPBE's error is mostly that of NH₃ and two alkanes, which it binds too weakly or not at all. In rev-vdW-DF2, 7 differences between them of over 0.2 eV (0.61 on average) were 25% off, and 100% had the right sign. So rev-vdW-DF2 missed our pass mark (0.2 eV and 25%, with differences under 50% off and 85% right in sign). Trends between faces are barely tested. No measured case had a halogen, a precursor or a large ligand, or was on Mo or a compound.", "That check is of clean faces. Among spectators only two values were checked, water's binding among O on Ru and CO's barrier to burning among O on Rh (with 0.44 of a layer, against the measured 0.5), and the mean absolute error was 0.18 eV (20% of the mean size) in rev-vdW-DF2, 0.33 (37%) in r²SCAN+rVV10, 0.18 (21%) in optB88-vdW and 0.27 (30%) in RPBE. These are too few for a pass.", "A lower arrangement may exist. A fragment that is no step's reactant has seldom had such a start.", "Of 161 random states and tops on covered faces, a search twice as long from another seed found one lower by over 0.1 eV for 29 (18%), by 1.12 eV at most, and only a higher one for 25. It found one for 1 of the 2 that had none.", "In 14 random cases with no spin in the narrower cells, VASP's r²SCAN+rVV10 gave the saddles' heights over their two ends within 0.008 eV of this program's on average (1.0% of their mean size), and 0.04 eV at worst."], "search": "The learned potential PET-MAD relaxed 72 starts, and then 32 changes to the lowest. Some were set aside, as it bonded to a spectator (2 starts); it broke up (1 start). Another learned potential relaxed the lowest again. DFT relaxed 4 of the proposed structures.", "reaction": "CH4(g) + H2O(g) → CHOH* + 2 H2(g)", "its_energy_eV": {"covered": {"rev-vdW-DF2": 1.74, "r²SCAN+rVV10": 1.75, "optB88-vdW": 1.8, "RPBE": 3.0, "range": "1.26 eV, 61% of their mean size (0.06 eV without RPBE)", "signs": "agree"}, "clean": {"rev-vdW-DF2": 1.15, "r²SCAN+rVV10": 1.19, "optB88-vdW": 1.17, "RPBE": 1.98}}, "rise_from_the_clean_face_eV": {"rev-vdW-DF2": 0.59, "r²SCAN+rVV10": 0.55, "optB88-vdW": 0.63, "RPBE": 1.03, "range": "0.48 eV, 69% of their mean size (0.08 eV without RPBE)", "signs": "agree"}, "in_rev-vdW-DF2": {"bonded": "C to 2 Ru; O to 1 Ru", "bonded_on_the_clean_face": "C to 2 Ru; O to 1 Ru", "bonds_to_the_slab_Å": {"C1–Ru(s)": [2.02, 2.09], "O3–Ru(s)": [2.22]}, "own_bonds_Å": {"C1–H2": 1.11, "C1–O3": 1.48, "O3–H4": 0.98}, "bader_charge_e": -0.44, "bader_charges_e": {"C1": 0.03, "H2": 0.0, "O3": -1.02, "H4": 0.55}, "work_function_eV": {"the_layer_alone": 4.04, "with_it": 3.98}, "wavenumbers_cm-1": "189 248 328 450 511 563 747 821 1108 1217 2870 3489", "to_the_nearest_spectators_Å": ["H4–H(l) 1.79", "H2–H(l) 2.11", "O3–H(l) 2.17"], "structure_Å": "C1 0.00 0.00 1.57; H2 0.09 -0.64 2.46; O3 -0.14 1.39 2.06; H4 -1.06 1.49 2.39; Ru(s) -1.50 -0.38 0.17; Ru(s) 1.18 -0.27 -0.04; Ru(s) -0.16 2.06 -0.07; H(l) -2.79 1.76 2.74; H(l) 1.77 -1.92 2.52; H(l) 1.96 1.54 2.57"}, "doubts": ["Some of these results are doubtful; see the notes after them."], "notes_on_the_results": {"doubts": ["In rev-vdW-DF2 3 of 4 starts of CHOH* didn't stay as they were. The lowest of those became COH* + H*, 0.78 eV below the given state, which may be short-lived.", "In rev-vdW-DF2 1 of 4 starts of CHOH* on the clean face didn't stay as they were. The lowest of those became COH* + H*, 0.90 eV below the given state, which may be short-lived."]}, "run_times": ["a search for a fragment's layers with the learned potential PET-MAD (124 atoms): 1,843 s on 16 vCPUs (AMD EPYC).", "anneals by molecular dynamics, and relaxations with a learned potential, and not DFT (94 atoms): 102 s on one shared H100.", "relaxations with a learned potential, and not DFT, 2 runs (94 to 98 atoms): 1 to 2 s each on one shared H100.", "rev-vdW-DF2 relaxation of a slab in our DFT code, 8 runs (94 to 98 atoms): 94 to 365 s each on 16 vCPUs (AMD EPYC, Intel Xeon).", "rev-vdW-DF2 single point on a slab in our DFT code, with a search for lower electronic states, 4 runs (94 to 98 atoms): 39 to 623 s each on 16 vCPUs (AMD EPYC, Intel Xeon).", "a search for a fragment's poses with the learned potential PET-MAD (68 atoms): 105 s on 16 vCPUs (AMD EPYC).", "a search for a fragment's poses among spectators with the learned potential PET-MAD (98 atoms): 347 s on 16 vCPUs (Intel Xeon).", "r²SCAN+rVV10 single point on a slab in our DFT code, with a search for lower electronic states, 2 runs (94 to 98 atoms): 132 to 462 s each on 16 vCPUs (AMD EPYC, Intel Xeon).", "optB88-vdW single point on a slab in our DFT code, with a search for lower electronic states, 2 runs (94 to 98 atoms): 48 to 66 s each on 16 vCPUs (AMD EPYC, Intel Xeon).", "RPBE single point on a slab in our DFT code, with a search for lower electronic states, 2 runs (94 to 98 atoms): 38 to 52 s each on 16 vCPUs (AMD EPYC, Intel Xeon).", "rev-vdW-DF2 force constants of an adsorbate by finite differences in our DFT code (98 atoms): 780 s on 16 vCPUs (Intel Xeon)."]}